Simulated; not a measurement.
{"formula": "Dy4N2Te3", "space_group": "P2_1/c", "property": "refractive index and optical absorption", "method": {"name": "r²SCAN+rVV10 by independent particles, moved to HSE06's gap, without excitons, local fields, phonons or spin–orbit coupling", "program": "our DFT code", "known_error": "We have no test with 4f electrons held in the core, and in our tests on 54 other crystals with direct gaps over 1.2 eV, it missed the refractive index measured below the gap by 3% on average."}, "notes": ["If p, d or f levels of Te form a band edge, spin–orbit coupling mixes them, which can brighten a weak or forbidden transition, though not one that parity forbids, and can shrink the spread between polarisations. The 4f electrons of Dy are held in the core, so every transition from or to them is missing, and the real crystal can absorb light below these onsets.", "The onsets share the error of HSE06's gap. In our tests on six semiconductors with 4f electrons in the core, HSE06's gap was narrower than the measured one, mostly an edge of absorption, by 0.35 eV on average and by up to 0.6.", "Coordinates of k are in the reciprocal axes of the conventional cell.", "The remaining notes are on the crystal's structure and ground state.", "Dy is calculated as trivalent, with its 4f electrons held in the core, so their moment and levels are left out. Its PAW file is pslibrary's, regenerated with an added f projector that was set by agreement with VASP.", "The gap in r²SCAN+rVV10 is typically 20 to 30% too narrow, by our tests.", "With spin–orbit coupling a gap in r²SCAN+rVV10 is usually too narrow, so it needn't be nearer the real one than the gap without.", "The ground state's values with spin–orbit coupling are our DFT code's without it, plus the changes that VASP finds in r²SCAN, since our DFT code can't add it with our PAW files that hold 4f electrons in the core."], "caution": "Some of these results are doubtful; see the notes after them.", "values": {"refractive_index_at_long_wavelengths": 2.75, "electronic_permittivity": 7.54, "refractive_index_at_589_nm": 3.04, "refractive_index_at_589_nm_by_polarisation": {"at 3° from a": 2.87, "nearly perpendicular to the ab plane": 3.11, "along b": 3.12}, "birefringence_at_long_wavelengths": 0.152, "birefringence_at_589_nm": 0.247, "abbe_number": null, "onset_of_direct_absorption_at_1_per_μm_eV": 2.58, "onset_above_band_gap_eV": 0.36, "onset_of_direct_absorption_at_10_per_μm_eV": 2.96, "direct_absorption_at_589_nm_per_μm": 0, "efficiency_of_an_ideal_solar_cell_0.5_μm_thick_by_direct_absorption_percent": 10.5}, "structure": {"cell": {"a": 7.205, "b": 11.669, "c": 12.939, "beta": 122.19}, "sites": [["Dy", "4e", 0.062, 0.1585, 0.3886], ["Dy", "4e", 0.135, 0.1041, 0.1652], ["Dy", "4e", 0.2258, 0.6398, 0.8606], ["Dy", "4e", 0.2958, 0.0838, 0.8142], ["N", "4e", 0.0189, 0.0116, 0.2697], ["N", "4e", 0.086, 0.2397, 0.7459], ["Te", "4e", 0.2216, 0.6531, 0.6016], ["Te", "4e", 0.3556, 0.5179, 0.1039], ["Te", "4e", 0.4446, 0.1631, 0.0719]], "relaxed_in": "r²SCAN+rVV10", "starting_structure": "a calculated one from the Materials Project"}, "ground_state": {"method": "r²SCAN+rVV10", "program": "our DFT code", "energy_above_hull_meV_per_atom": 3, "magnetic_order_without_4f_moments": "none"}, "notes_on_the_results": {"notes": ["Every transition is moved up by 0.40 eV, which makes the least direct gap 2.34 eV, as in HSE06. The band gap in HSE06 is 2.22 eV, and without phonons nothing is absorbed between the two.", "The transition across r²SCAN+rVV10's least direct gap, at a point near k = (0.29, 0, −0.22), is forbidden or nearly so: its Kane energy 2|p|²/m is under 0.01 eV. The first transition at that point whose mean Kane energy is 1 eV or more lies 1.23 eV higher.", "Some polarisation reaches 1 per μm at 2.47 eV, and at 2.71 eV all of them do, a spread of 0.24 eV. The first polarisation lies nearly perpendicular to the ab plane and the last at 6° from a, 87° apart.", "Up to 9 eV, the mean ε₂, smoothed by 0.1 eV, has a peak of 11 at 4.5 eV.", "The mean index rises by 0.3510 from 656 to 486 nm, for an Abbe number of 5.8, which doesn't count, since the crystal absorbs at or near those wavelengths.", "Sunlight (AM1.5G) offers 10.2 mA/cm² above the band gap of 2.22 eV, of which a film 500 nm thick on a mirror, with no reflection at its front, absorbs 6.0 by direct transitions. With only the radiative loss of a perfect absorber with that gap, a film's efficiency would be 10.5%.", "Spin–orbit coupling, which is left out, narrows the least direct gap by an estimated 0.09 eV, and may move the onsets by as much.", "The remaining notes are on the crystal's structure and ground state.", "The ground state's band edges weren't searched for again with spin–orbit coupling, so its gap with that may be too wide."]}, "run_times": {"this_property": ["Our DFT code, HSE06 single point with band energies (36 atoms, 6 k-points, bands at 8 k-points): 9.8 min on 32 vCPUs (AMD EPYC).", "Our DFT code, r²SCAN+rVV10 single point with independent-particle optics (36 atoms, 24 k-points, 450 bands, k·p interpolation between the k-points): 2.2 min on 16 vCPUs (AMD EPYC).", "Our DFT code, r²SCAN+rVV10 single point with independent-particle optics (36 atoms, 24 k-points, 1 k-point for the optics, 143 empty bands): 65 s on 16 vCPUs (AMD EPYC).", "Together these used 6.1 vCPU-hours."]}}